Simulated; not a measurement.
{"formula": "Au5Sb", "space_group": "C2/m", "property": "Mössbauer parameters", "of": {"nucleus": "197Au"}, "method": {"name": "r²SCAN", "program": "dft", "known_error": "Those of linear gold(I) were 11 to 38% too small, and those of square-planar gold(III) up to 1.9 mm/s off, most of all where the measured one is near zero."}, "notes": ["Spin–orbit coupling is left out, which can move the gradients at and beside Au and Sb. In our tests it moved some heavy elements' by next to nothing, and Bi's in Bi₂Se₃ by over half.", "Where the asymmetry is near 1, the signs and Vzz's axis say little."], "caution": "The crystal's structure or ground state is in some doubt; see the notes after the results.", "structure": {"cell": {"a": 5.115, "b": 8.868, "c": 5.137, "beta": 105.07}, "sites": [["Au", "2a", 0, 0, 0], ["Au", "4g", 0, 0.3287, 0], ["Au", "4h", 0, 0.1661, 0.5], ["Sb", "2d", 0, 0.5, 0.5]], "relaxed_in": "r²SCAN", "starting_structure": "a calculated one from the Alexandria database"}, "values": {"sites": {"Au1": {"isomer_shift_mm_per_s": null, "quadrupole_splitting_mm_per_s": 1.1, "Vzz_1e21_V_per_m2": 9.19, "asymmetry": 0.91, "Vzz_axis": "towards a neighbouring Sb"}, "Au2": {"isomer_shift_mm_per_s": null, "quadrupole_splitting_mm_per_s": 0.8, "Vzz_1e21_V_per_m2": 7.48, "asymmetry": 0.12, "Vzz_axis": "at 87° to its shortest bond (to Au)"}, "Au3": {"isomer_shift_mm_per_s": null, "quadrupole_splitting_mm_per_s": -0.66, "Vzz_1e21_V_per_m2": -5.52, "asymmetry": 0.89, "Vzz_axis": "at 30° to its shortest bond (to Au)"}}}, "ground_state": {"method": "r²SCAN", "program": "dft", "energy_above_hull_meV_per_atom": 102, "magnetic_order": "none"}, "notes_on_the_results": {"notes": ["The parameters are for atoms at rest. Velocities are for the γ ray of 77.3 keV. The splitting has the sign of eQVzz, for the ground level's tabulated quadrupole moment Q of +547 mb (Stone, IAEA, INDC(NDS)-0833, 2021). A site's number counts its element's sites in the structure's order.", "At Au1 the isomer shift comes out as −0.57 mm/s.", "At Au2 the isomer shift comes out as −0.53 mm/s.", "At Au3 the isomer shift comes out as −0.13 mm/s.", "By Löwdin's projections in the DFT code, Au1's d orbitals hold 9.77 electrons, and dxy + dx²−y² − (dxz + dyz)/2 − dz² is +0.02, with z along the axis of Vzz; Au2's d orbitals hold 9.76 electrons, and dxy + dx²−y² − (dxz + dyz)/2 − dz² is +0.02, with z along the axis of Vzz; Au3's d orbitals hold 9.74 electrons, and dxy + dx²−y² − (dxz + dyz)/2 − dz² is −0.04, with z along the axis of Vzz. These counts move charge from anions to cations, so they compare only between sites with like neighbours, and to about 0.03 electron. A positive imbalance makes Vzz more positive, but uneven p orbitals, which aren't counted, often outweigh it.", "The isomer shift is against a source in Pt, from the density at the nucleus by a straight line that is fitted to the measured shifts of 12 sites. It misses those by nearly a fifth of their range, so the shift isn't given as a value.", "The remaining notes are on the crystal's structure and ground state.", "Another structure of this formula, one from Alexandria in space group P-62m, lies 19 meV per atom below the crystal."]}, "run_times": {"this_property": ["r²SCAN single point with electric field gradients (6 atoms, 3,750 k-points): 30 s on 16 vCPUs (Intel Xeon).", "r²SCAN single point with electric field gradients on a coarser k-mesh as a check (6 atoms, 1,617 k-points): 92 s on 4 vCPUs (Intel Xeon).", "r²SCAN single point (6 atoms, 810 k-points): 52 s on 4 vCPUs (Intel Xeon).", "Together these used 18 vCPU-minutes."]}}